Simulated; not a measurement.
{"formula": "Ba3MoO6", "space_group": "P2_1/c", "property": "band gap under pressure", "method": {"name": "r²SCAN, from cells of slightly less and more volume with the shape and atoms relaxed, at 0 K", "program": "dft", "known_error": "In our tests of r²SCAN on nine mostly stiff crystals without moments, the gap's dE/d ln V was on average 1.0 eV from the measured one and its dE/dP 7 meV per GPa, though a soft crystal's error per GPa can be many times that."}, "notes": ["The remaining notes are on the crystal's structure and ground state.", "The gap in r²SCAN is typically 20 to 30% too narrow, by our tests."], "structure": {"cell": {"a": 6.138, "b": 6.291, "c": 10.621, "beta": 124.56}, "sites": [["Ba", "2a", 0, 0, 0], ["Ba", "4e", 0.259, 0.0399, 0.7477], ["Mo", "2d", 0.5, 0, 0.5], ["O", "4e", 0.2007, 0.0384, 0.2911], ["O", "4e", 0.2896, 0.6749, 0.0413], ["O", "4e", 0.3901, 0.251, 0.0583]], "relaxed_in": "r²SCAN", "starting_structure": "a calculated one from the Alexandria database"}, "values": {"gap_slope_with_pressure_meV_per_GPa": 12.9, "gap_slope_with_log_volume_eV": -1.33, "least_direct_gap_slope_with_log_volume_eV": -1.6, "hydrostatic_bulk_modulus_GPa": 103}, "ground_state": {"method": "r²SCAN", "program": "dft", "energy_above_hull_meV_per_atom": 23, "band_gap_eV": 2.56, "magnetic_order": "none"}, "notes_on_the_results": {"notes": ["With 2% less and more volume (steps of 0.02 in ln V), and the shape and atoms relaxed, the pressure changes by +2.15 and −1.96 GPa, which is a bulk modulus of 103 GPa. Each 1% of volume changes a by 0.25%, b by 0.39% and c by 0.33%, and the angles too.", "The r²SCAN gap changes by +26 meV when squeezed and by −27 meV when stretched, so dE/d ln V is −1.33 eV and dE/dP is 12.9 meV per GPa.", "The least direct gap changes by +32 meV when squeezed and by −32 meV when stretched, so its dE/d ln V is −1.60 eV and its dE/dP is 15.6 meV per GPa."]}, "run_times": {"this_property": ["r²SCAN relaxation in a fixed cell, 7 runs (20 atoms, 120 k-points): from 14 s (2 steps) to 25 s (4 steps) on 16 vCPUs (AMD EPYC), summing to 2.4 min.", "r²SCAN single point with band energies, 3 runs (20 atoms, 36 k-points, bands at 51 k-points): 10 to 13 s each on 16 vCPUs (AMD EPYC), summing to 35 s.", "Together these used 48 vCPU-minutes."]}}